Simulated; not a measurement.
{"formula": "AgGa5Bi", "space_group": "P4/mmm", "property": "plasma frequency and Fermi velocity", "method": {"name": "r²SCAN", "program": "The DFT code and BoltzTraP2 26.3.1", "known_error": "In our tests on 28 metals, its plasma frequencies missed the measured ones by 13% in the median and were mostly too high, most of all in the magnets Fe and FeSn, at 1.7 and 2.6 times the measured."}, "notes": ["BoltzTraP2 interpolated the bands from 910 irreducible k-points. The sums over the Fermi surface are at 300 K, without spin–orbit coupling. The plasma frequency is Drude's, unscreened. All electrons are taken to have one mean free path λ, which isn't calculated. Correlations that make electrons heavier are left out."], "structure": {"cell": {"a": 4.106, "c": 8.613}, "sites": [["Ag", "1a", 0, 0, 0], ["Ga", "1c", 0.5, 0.5, 0], ["Ga", "4i", 0, 0.5, 0.2357], ["Bi", "1d", 0.5, 0.5, 0.5]], "relaxed_in": "r²SCAN", "starting_structure": "a calculated one from the Alexandria database"}, "values": {"plasma_frequency_eV": 7.94, "rms_fermi_velocity_1e5_m_per_s": 11.7, "resistivity_times_mean_free_path_1e-16_ohm_m2": 9.53, "lowest_plasma_frequency_eV": 7.78, "highest_plasma_frequency_eV": 8.26, "resistivity_times_mean_free_path_along_best_axis_1e-16_ohm_m2": 8.8, "resistivity_times_mean_free_path_along_worst_axis_1e-16_ohm_m2": 9.94}, "ground_state": {"method": "r²SCAN", "program": "dft", "energy_above_hull_meV_per_atom": 160, "magnetic_order": "none"}, "notes_on_the_results": {"notes": ["The plasma frequency is 7.78 eV in the ab plane and 8.26 along c, with a root mean square of 7.94. On their own k-mesh, these sums have 0.37 states per eV and atom at the Fermi level.", "The resistivity times λ is 9.94 × 10⁻¹⁶ Ω m² in the ab plane and 8.80 along c, with a harmonic mean of 9.53."]}, "run_times": {"this_property": ["r²SCAN single point with band energies, 2 runs (7 atoms, 294 k-points): 6 s (bands at 60 k-points) and 15 s (bands at 147 k-points) on 4 vCPUs.", "r²SCAN single point with band energies, 5 runs (7 atoms, 294 k-points): from 6 s (bands at 320 k-points) to 26 s (bands at 354 k-points) on 16 vCPUs, summing to 56 s.", "BoltzTraP2, band interpolation and Boltzmann transport, 4 runs (7 atoms): from 11 s (6 bands, 60 irreducible k-points) to 22 s (7 bands, 910 irreducible k-points) on 4 vCPUs (Intel Xeon), summing to 62 s.", "Together these used 20 vCPU-minutes."]}}